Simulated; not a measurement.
{"formula": "MgMnCo", "space_group": "P4mm", "property": "magnetic ground state among collinear orders", "method": {"name": "r²SCAN", "program": "dft", "known_error": "On metals of V to Ni other than oxides and halides in our tests, it told rightly whether a magnet has a net moment or is an antiferromagnet in 82 of 96, made strong magnets' net moments 14% too large on average, and gave moments to 13 of 22 that have no magnetic order. Its competing phases and elements may have used any of our builds. Put on one zero, their energies agreed within 0.13 meV per atom in nine of ten, but about one magnetic run in fifty ended in another state."}, "notes": ["The moments are spins alone, and a site's is that within a sphere whose radius is about 0.4 of its atom's shortest bond.", "A label such as Mg1 counts that element's sites, in the structure's order.", "r²SCAN puts the magnetic metals Cr, Fe and Co too low in energy beside many of their compounds, so one that has been made can seem unstable, most of all where that element is among its competing phases.", "Plain r²SCAN's moments in the antiferromagnetic metals that we tested were about right where the measured ones are large, but 1 to 2 μB too high where those are about 2 μB or less. Plain r²SCAN also gives moments, small or large, to many metals that have no magnetic order.", "r²SCAN's large moments on Mn made several metals' volumes over 5% too large in our tests."], "caution": "Some of these results are doubtful; see the notes after them.", "structure": {"cell": {"a": 2.992, "c": 9.814}, "sites": [["Mg", "1a", 0, 0, 0], ["Mg", "1b", 0.5, 0.5, 0.2385], ["Mn", "1a", 0, 0, 0.4356], ["Mn", "1a", 0, 0, 0.7123], ["Co", "1b", 0.5, 0.5, 0.5635], ["Co", "1b", 0.5, 0.5, 0.8429]], "relaxed_in": "r²SCAN", "starting_structure": "a calculated one from the Alexandria database"}, "values": {"magnetic_order": "antiferromagnetic", "kind_of_order_is_decided_in_this_method": false, "net_moment_μB_per_formula_unit": 0.0, "site_moments_μB": {"Mg1": [0.05, -0.05], "Mg2": [0.03, -0.03], "Mn1": [3.49, -3.49], "Mn2": [3.19, -3.19], "Co1": [1.58, -1.58], "Co2": [1.19, -1.19]}, "list_of_orders": [{"order": "the ground state's order (spins opposed in none of the Co1–Mn1 pairs at 2.46 Å, none of the Co2–Mn2 pairs at 2.47 Å, none of the Co1–Mn2 pairs at 2.57 Å and 1/3 of the Co2–Mn1 pairs at 6.19 Å)", "energy_meV_per_magnetic_atom": -16.0}, {"order": "parallel spins", "energy_meV_per_magnetic_atom": 0}, {"order": "parallel spins on Mn1, Mn2 and Co1 with Co2 opposed", "energy_meV_per_magnetic_atom": 26}, {"order": "spins opposed in all of the Co1–Mn1 pairs at 2.46 Å, none of the Co2–Mn2 pairs at 2.47 Å, none of the Co1–Mn2 pairs at 2.57 Å and all of the Co2–Mn1 pairs at 6.19 Å", "energy_meV_per_magnetic_atom": 131}]}, "ground_state": {"method": "r²SCAN", "program": "dft", "energy_above_hull_meV_per_atom": 120}, "notes_on_the_results": {"notes": ["By their coarse meshes of k-points, the list's energies can be several meV off.", "The magnetic order is undecided, since the lowest states are too close to rank with confidence. One of them has a net moment of 4.3 μB per formula unit, and the values are for another. Spins are parallel out to 5.98 Å, and opposed in 1/3 of the Co2–Mn1 pairs at 6.19 Å and in none of the Co1–Mn1 pairs at 6.47 Å.", "This is the lowest state found from 40 collinear starts. The list's distances and energies, per Mn or Co atom, are from rougher runs with fewer k-points, on one structure close to the final one. With the two compared states relaxed and with the full k-points, this state lies 2.9 meV per Mn or Co atom below parallel spins. The list leaves out further states, from +81 up."]}}